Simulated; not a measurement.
{"formula": "La2AtBr5", "space_group": "Pm", "property": "electric field gradients and quadrupole couplings", "method": {"name": "r²SCAN+rVV10", "program": "dft", "known_error": "In our tests on 74 crystals, 83 quadrupole couplings of various elements lay typically 10% from the measured ones, and within 25% four times in five, though small ones can be far off."}, "notes": ["The gradients are for atoms at rest. Vzz is the tensor's principal value of largest size. A coupling is the size of eQVzz/h, for the isotope's tabulated quadrupole moment Q (Stone, IAEA, INDC(NDS)-0833, 2021). A site's number counts its element's sites in the structure's order.", "Spin–orbit coupling is left out, which can move the gradients at and beside At. In our tests it moved some heavy elements' by next to nothing, and Bi's in Bi₂Se₃ by over half.", "We haven't compared a gradient at At with measurement, so the known error doesn't cover it.", "The remaining notes are on the crystal's structure and ground state.", "Nearly all the compounds of At from which the hull is built are copies of like elements' compounds, so a missing competing phase is likelier than usual.", "Spin–orbit coupling, left out unless a result names it, is strong in At. In our r²SCAN tests it raised four astatides' formation energies by 0.2 eV per At atom, lowered KAtF₄'s by as much, and narrowed the astatides' gaps by up to 0.9 eV.", "The gap of a halide in r²SCAN+rVV10 is typically 25 to 35% too narrow, by our tests.", "With spin–orbit coupling a gap in r²SCAN+rVV10 is usually too narrow, so it needn't be nearer the real one than the gap without."], "values": {"sites": {"La1": {"Vzz_1e21_V_per_m2": -5.11, "asymmetry": 0.72, "isotope": "139La", "quadrupole_coupling_size_MHz": 25.5, "highest_NQR_line_MHz": 5.16}, "La2": {"Vzz_1e21_V_per_m2": 4.15, "asymmetry": 0.35, "isotope": "139La", "quadrupole_coupling_size_MHz": 20.7, "highest_NQR_line_MHz": 4.38}, "At": {"Vzz_1e21_V_per_m2": 18.7, "asymmetry": 0.64}, "Br1": {"Vzz_1e21_V_per_m2": -8.38, "asymmetry": 0.47, "Vzz_axis": "at 73° to its shortest bond (to La)", "isotope": "79Br", "quadrupole_coupling_size_MHz": 62.6, "highest_NQR_line_MHz": 32.4}, "Br2": {"Vzz_1e21_V_per_m2": -8.85, "asymmetry": 0.73, "Vzz_axis": "at 55° to its shortest bond (to La)", "isotope": "79Br", "quadrupole_coupling_size_MHz": 66.1, "highest_NQR_line_MHz": 35.8}, "Br3": {"Vzz_1e21_V_per_m2": -10.3, "asymmetry": 0.44, "Vzz_axis": "at 63° to its shortest bond (to La)", "isotope": "79Br", "quadrupole_coupling_size_MHz": 76.6, "highest_NQR_line_MHz": 39.5}, "Br4": {"Vzz_1e21_V_per_m2": -9.39, "asymmetry": 0.39, "Vzz_axis": "at 73° to its shortest bond (to La)", "isotope": "79Br", "quadrupole_coupling_size_MHz": 70.1, "highest_NQR_line_MHz": 35.9}, "Br5": {"Vzz_1e21_V_per_m2": -9.52, "asymmetry": 0.28, "Vzz_axis": "at 73° to its shortest bond (to La)", "isotope": "79Br", "quadrupole_coupling_size_MHz": 71.1, "highest_NQR_line_MHz": 36.0}}}, "structure": {"cell": {"a": 7.896, "b": 4.532, "c": 8.208, "beta": 117}, "sites": [["La", "1a", 0, 0, 0], ["La", "1b", 0.342, 0.5, 0.6676], ["At", "1a", 0.4178, 0, 0.4026], ["Br", "1a", 0.0633, 0, 0.6292], ["Br", "1a", 0.5783, 0, 0.9394], ["Br", "1b", 0.2718, 0.5, 0.0094], ["Br", "1b", 0.7733, 0.5, 0.7396], ["Br", "1b", 0.9733, 0.5, 0.2477]], "relaxed_in": "r²SCAN+rVV10", "starting_structure": "a guess, made by putting other elements into another crystal's structure, with its cell estimated from like compounds, by learned potentials and a fit to DFT's volumes"}, "ground_state": {"method": "r²SCAN+rVV10", "program": "dft", "energy_above_hull_meV_per_atom": 14, "magnetic_order": "none"}, "notes_on_the_results": {"notes": ["By Löwdin's projections, Br3's p orbital along the axis of Vzz holds 1.85 electrons, and the two across it 1.75 each on average; Br4's p orbital along the axis of Vzz holds 1.85 electrons, and the two across it 1.76 each on average; Br5's p orbital along the axis of Vzz holds 1.87 electrons, and the two across it 1.77 each on average. These counts move charge from anions to cations, so they compare only between sites with like neighbours, and to about 0.03 electron. In our tests an imbalance of under 0.2 electron followed the gradient poorly."]}, "run_times": {"this_property": ["r²SCAN+rVV10 single point with electric field gradients (8 atoms, 144 k-points): 36 s on 4 vCPUs (Intel Xeon).", "r²SCAN+rVV10 single point (8 atoms, 144 k-points): 56 s on 4 vCPUs (Intel Xeon).", "Together these used 6.1 vCPU-minutes."]}}